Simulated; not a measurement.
{"formula": "Na2HP3O9", "space_group": "P-1", "property": "orbital make-up of the electronic states", "method": {"name": "r²SCAN, with Löwdin's projections of the states", "program": "our DFT code", "known_error": "In our tests on 61 crystals, our DFT code and VASP agreed within 0.05 eV on a centre and 1 point on a share nine times in ten, but another choice of orbitals often changes a share by 10 to 60% of itself, and typically moves a centre by 0.1 eV, or by 0.3 for an early metal's d and 0.7 for a metal's p."}, "notes": ["Our DFT code projects the states on free atoms' orbitals, made orthogonal by Löwdin's method, and our own script averages over energy, so counts and shares are approximate.", "A shell's centre is the mean energy of the middle 80% of its filled states, over all its element's atoms, and its marks are the means around their 10% and 90% points. Its count includes its share of the bonds, so a formally empty shell has one too.", "Energies are from the valence-band top, and states are counted down to −12 eV. A shell may have gaps between its marks, so its centre is a mean and needn't be a level. Weight in a distant band can pull a mark far out, and the centre too.", "The shares of the highest filled and the lowest empty state are means over any states that are degenerate with them. Those within 0.3 eV can differ, since a flatter band nearby can outweigh that state.", "The remaining notes are on the crystal's structure and ground state.", "The gap in r²SCAN is typically 20 to 30% too narrow, by our tests."], "caution": "Some of these results are doubtful; see the notes after them.", "structure": {"cell": {"a": 7.104, "b": 7.755, "c": 7.803, "alpha": 82.01, "beta": 62.78, "gamma": 76.95}, "sites": [["Na", "2i", 0.0148, 0.1444, 0.1458], ["Na", "2i", 0.4918, 0.8391, 0.8497], ["H", "2i", 0.0448, 0.2241, 0.4891], ["P", "2i", 0.2847, 0.2055, 0.6553], ["P", "2i", 0.3087, 0.7939, 0.345], ["P", "2i", 0.3196, 0.4542, 0.8728], ["O", "2i", 0.0986, 0.7774, 0.5244], ["O", "2i", 0.1993, 0.0708, 0.8123], ["O", "2i", 0.227, 0.3981, 0.7363], ["O", "2i", 0.2385, 0.2218, 0.4847], ["O", "2i", 0.2637, 0.3356, 0.0481], ["O", "2i", 0.2693, 0.6491, 0.8796], ["O", "2i", 0.2985, 0.9263, 0.1918], ["O", "2i", 0.4209, 0.6011, 0.2668], ["O", "2i", 0.4544, 0.8344, 0.4352]], "relaxed_in": "r²SCAN", "starting_structure": "a measured one from the Crystallography Open Database"}, "values": {"filled_shells": {"H 1s": {"electrons_per_atom": 0.4, "centre_eV": -7.97, "lower_mark_eV": -10.6, "upper_mark_eV": -5.6}, "P 3p": {"electrons_per_atom": 1.2, "centre_eV": -5.51, "lower_mark_eV": -9.5, "upper_mark_eV": -1.8}, "O 2p": {"electrons_per_atom": 5.0, "centre_eV": -2.79, "lower_mark_eV": -7.3, "upper_mark_eV": -0.5}}, "shares_within_0.3_eV_of_the_valence_band_top_percent": {"O 2p": 97, "P 3p": 1, "the rest": 2}, "shares_within_0.3_eV_of_the_conduction_band_bottom_percent": {"O 2p": 5, "H 1s": 3, "P 3p": 1, "the rest": 91}, "shares_of_the_highest_filled_state_percent": {"O 2p": 97, "P 3p": 1, "the rest": 2}, "shares_of_the_lowest_empty_state_percent": {"O 2p": 3, "H 1s": 3, "P 3p": 1, "the rest": 93}}, "ground_state": {"method": "r²SCAN", "program": "our DFT code", "energy_above_hull_meV_per_atom": 0, "magnetic_order": "none"}, "notes_on_the_results": {"notes": ["What a shell has below the lowest energy that is counted, as in the 2s bands of N, O and F, is left out, so its count can be short. That limit may run through a band here, so the marks and centres of H 1s may depend on it.", "The rest of the states lies in shells that aren't named, such as most elements' outer s, or in no orbital, as between the atoms. At the conduction-band bottom it is so large that the named shells are a poor description. Most metals' empty p shells aren't projected on, so their neighbours' counts and shares take in part of that weight."]}, "run_times": {"this_property": ["Our DFT code, r²SCAN single point with density of states (30 atoms, 4×4×4 k-mesh, 576-point k-mesh for the density of states): 84 s on 16 vCPUs (AMD EPYC)."]}}